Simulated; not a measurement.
{"formula": "Cr2GeC", "space_group": "P6_3/mmc", "property": "relaxed structure and ground state", "method": {"name": "r²SCAN+rVV10", "program": "dft", "in_general": "The crystal is relaxed with density functional theory in a plane-wave PAW code, using r²SCAN+rVV10, with spin. That is r²SCAN, a meta-GGA functional, with the nonlocal rVV10 term for dispersion forces. DFT starts from a learned potential's guess (PET-MAD or PET-OMat) where that lies near the starting structure, and from the starting structure too where the guess goes far. A few collinear magnetic orders are tried wherever a moment survives, and the relaxation keeps the starting symmetry unless such an order lowers it. All this is at 0 K, for perfectly ordered crystals, without zero-point energy, spin–orbit coupling or a Hubbard U.", "caveats": ["In our tests, without rVV10, r²SCAN made most magnetic metals' net moments too large, a few by over half. A weak moment can be several times too large, and even a large one may not be real.", "r²SCAN puts the magnetic metals Cr, Fe and Co too low in energy beside many of their compounds, so one that has been made can seem unstable, most of all where that element is among its competing phases. In our tests, the formation energies of CoSb, Co₂P, Zr₂Co, HfCo₂, FeGe, FeSi and Cr₃Si lay about 0.1 to 0.2 eV per atom above measured ones, but those of Pt's alloys with Cr or Fe (CrPt₃, FePt, FePt₃ and Fe₃Pt) lay about as far below."]}, "notes": ["r²SCAN puts the magnetic metals Cr, Fe and Co too low in energy beside many of their compounds, so one that has been made can seem unstable, most of all where that element is among its competing phases. In our tests, the formation energies of CoSb, Co₂P, Zr₂Co, HfCo₂, FeGe, FeSi and Cr₃Si lay about 0.1 to 0.2 eV per atom above measured ones, but those of Pt's alloys with Cr or Fe (CrPt₃, FePt, FePt₃ and Fe₃Pt) lay about as far below.", "In our tests, without rVV10, r²SCAN made most magnetic metals' net moments too large, a few by over half. A weak moment can be several times too large, and even a large one may not be real."], "caution": "Some of these results are doubtful; see the notes after them.", "structure": {"cell": {"a": 2.998, "c": 11.926}, "sites": [["Cr", "4f", "1/3", "2/3", 0.5866], ["Ge", "2c", "1/3", "2/3", 0.25], ["C", "2a", 0, 0, 0]], "relaxed_in": "r²SCAN+rVV10", "starting_structure": "a calculated one from the Materials Project", "before_relaxation": {"space_group": "P6_3/mmc", "cell": {"a": 2.982, "c": 12.217}, "sites": [["Cr", "4f", "1/3", "2/3", 0.5888], ["Ge", "2c", "1/3", "2/3", 0.25], ["C", "2a", 0, 0, 0]]}}, "values": {"volume_Å3_per_atom": 11.61, "density_g_per_cm3": 6.75, "formation_energy_eV_per_atom": -0.068, "cohesive_energy_eV_per_atom": 4.88, "band_gap_eV": 0.0, "magnetic_order": "ferrimagnetic", "net_spin_moment_μB_per_formula_unit": 0.49, "largest_atomic_spin_moment_μB": 1.98}, "notes_on_the_results": {"notes": ["Relaxed Cr₂GeC: space group P6_3/mmc, 8 atoms in the primitive cell, 11.61 Å³ per atom, 6.75 g/cm³", "Neighbours: Cr has 3 C at 2.02 Å, 3 Ge at 2.61 Å and 9 Cr (3 at 2.69 and 6 at 3.00 Å). Ge has 6 Cr at 2.61 Å and 6 Ge at 3.00 Å. C has 6 Cr at 2.02 Å [CCr₆ octahedron, angles 84 to 96°].", "Formation energy: −0.068 eV per atom, from antiferromagnetic bcc Cr (space group Im-3m), Ge (space group Fd-3m) and graphite (space group P6_3/mmc).", "Magnetism: ferrimagnetic, with a net moment of 0.49 μB per formula unit (μ₀M = 0.123 T). Spins are opposed in all of the Cr–Cr pairs at 2.69 Å and in none at 3.00 Å. The moments within atomic spheres, whose radii are about 0.4 of each atom's shortest bond and so grow with it, are Cr 1.98 and −1.52; Ge ±0.09; C −0.04 μB.", "This is the lowest state found from 15 collinear starts. On the structure relaxed from parallel spins, rougher runs with fewer k-points give the states these energies in meV per Cr, by the share of Cr–Cr pairs that are opposed: this order (all at 2.64 Å and none at 3.88 Å), −77; 2/3 at 2.64 Å and none at 3.88 Å (1.4 μB on Cr), −41; all at 2.64 Å and all at 3.88 Å, −5.7; half at 2.64 Å and half at 3.88 Å, −5.1; parallel (1.2 μB on Cr), 0. With each relaxed and with the full k-points, this state lies 52 meV per Cr below parallel spins. The list leaves out further states, from −3.0 up.", "This order shifts atoms by up to 0.04 Å, which is averaged out in the structure above.", "Band gap (r²SCAN+rVV10): none, so it is a metal. The density of states at the Fermi level, averaged over about 0.1 eV, is 0.65 per eV per atom. Its spin polarisation is 34%, in favour of the majority spin."]}, "run_times": {"this_calculation": ["r²SCAN+rVV10 single point, 13 runs (8 atoms): from 7 s (128 k-points, spin-polarised) to 15 s (432 k-points, spin-polarised, light settings) on 4 vCPUs, summing to 2.5 min.", "r²SCAN+rVV10 single point, 8 runs (spin-polarised): from 6 s (16 atoms, 216 k-points, light settings) to 42 s (8 atoms, 1,445 k-points) on 16 vCPUs, summing to 2.1 min.", "r²SCAN+rVV10 relaxation, 11 runs (spin-polarised): from 11 s (8 atoms, 676 k-points, 6 steps) to 73 s (8 atoms, 676 k-points, 10 steps) on 16 vCPUs, summing to 4.9 min.", "r²SCAN+rVV10 relaxation (8 atoms, 676 k-points, spin-polarised, 6 steps): 99 s on 16 vCPUs (AMD EPYC).", "r²SCAN+rVV10 single point with band energies (8 atoms, 1,445 k-points, bands at 216 k-points, spin-polarised): 21 s on 16 vCPUs (AMD EPYC).", "Together these used 2.6 vCPU-hours."]}}